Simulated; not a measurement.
{"formula": "AgI", "space_group": "P6_3mc", "property": "infrared spectrum", "method": {"name": "r²SCAN+rVV10, from the harmonic vibrations at Γ and the Born charges, with the response to a field in r²SCAN", "program": "dft", "known_error": "In our tests of r²SCAN on 200 measured infrared and Raman lines of 41 crystals, half of the frequencies were within 1.6% and nine in ten within 7%, soft ones worst, but no intensity was compared with a measurement."}, "notes": ["By symmetry, the optical modes are 2E2, seen in Raman spectra alone; A1 + E1, seen in both Raman and infrared spectra; and 2B1, seen in neither.", "Only a few kinds of bond are examined in naming a mode's motion, so it may also stretch others.", "The lines are at their harmonic, transverse frequencies. Stability away from Γ wasn't calculated. Intensities are areas, averaged over directions and for a mole of the formula as it's written. A relative one has the largest as 100, and is null where symmetry forbids the line. Brackets give the direction of the field that is absorbed. Only the main shares of the kinetic energy are given.", "The values leave out spin–orbit coupling.", "The remaining notes are on the crystal's structure and ground state.", "A real form can lie above another if it is made at high pressure or temperature. DFT can also misrank two forms, as r²SCAN puts rutile above anatase, and hcp Co above bcc.", "r²SCAN+rVV10 puts Cu's and Ag's filled d levels too high, so such a compound's gap is typically 1 to 2 eV too narrow, and can close.", "With spin–orbit coupling a gap in r²SCAN+rVV10 is usually too narrow, so it needn't be nearer the real one than the gap without."], "caution": "Some of these results are doubtful; see the notes after them.", "values": {"infrared_active_lines": 2, "strongest_line_cm-1": 104, "its_intensity_km_per_mol": 45.6, "total_intensity_km_per_mol": 69.9, "highest_polar_longitudinal_frequency_cm-1": 121, "lines": [{"frequency_cm-1": 14, "symmetry": "E2", "relative_intensity": null, "raman_active": true, "kinetic_energy": "Ag 54%, I 46%"}, {"frequency_cm-1": 75, "symmetry": "B1", "relative_intensity": null, "raman_active": false, "kinetic_energy": "Ag 76%, I 24%"}, {"frequency_cm-1": 104, "symmetry": "E1 (⊥ c)", "relative_intensity": 100, "raman_active": true, "kinetic_energy": "Ag 54%, I 46%", "motion": "stretches Ag–I"}, {"frequency_cm-1": 105, "symmetry": "A1 (∥ c)", "relative_intensity": 53, "raman_active": true, "kinetic_energy": "Ag 54%, I 46%", "motion": "stretches Ag–I"}, {"frequency_cm-1": 111, "symmetry": "E2", "relative_intensity": null, "raman_active": true, "kinetic_energy": "I 54%, Ag 46%", "motion": "stretches Ag–I"}, {"frequency_cm-1": 123, "symmetry": "B1", "relative_intensity": null, "raman_active": false, "kinetic_energy": "I 76%, Ag 24%"}]}, "measured": ["Measured: zone-centre LO phonon 124 cm⁻¹ (β, single crystal, 80 K, A1, Raman).", "Measured: zone-centre LO phonon 124 cm⁻¹ (β, wurtzite, single crystal, E1)."], "structure": {"cell": {"a": 4.605, "c": 7.539}, "sites": [["Ag", "2b", "1/3", "2/3", 0], ["I", "2b", "1/3", "2/3", 0.3742]], "relaxed_in": "r²SCAN+rVV10", "starting_structure": "a measured one from the Crystallography Open Database"}, "ground_state": {"method": "r²SCAN+rVV10", "program": "dft", "energy_above_hull_meV_per_atom": 22, "magnetic_order": "none"}, "notes_on_the_results": {"notes": ["The Born charges, as means over directions and each element's atoms, are 1.18 for Ag and −1.18 for I.", "The lowest vibration at Γ, at 14 cm⁻¹, is too near zero to tell whether the crystal would distort.", "The remaining notes are on the crystal's structure and ground state.", "The crystal lies 22 meV per atom above another structure of this formula, one from the Materials Project in space group P6_3mc too but with its atoms arranged differently."]}, "run_times": {"this_property": ["r²SCAN+rVV10 finite-difference Γ-point phonons with their ground state (4 atoms, 144 k-points): 12 s on 16 vCPUs (AMD EPYC).", "r²SCAN DFPT permittivity and Born charges with their ground state (4 atoms, 144 k-points, further k-points of its own for the field's response): 39 s on 4 vCPUs (AMD EPYC).", "Together these used 5.8 vCPU-minutes."]}}